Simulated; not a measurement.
{"formula": "Cs2GeF6", "space_group": "Fm-3m", "property": "electric field gradients and quadrupole couplings", "method": {"name": "r²SCAN", "program": "dft", "known_error": "In our tests on 74 crystals, 83 quadrupole couplings of various elements lay typically 10% from the measured ones, and within 25% four times in five, though small ones can be far off."}, "notes": ["The gradients are for atoms at rest. Vzz is the tensor's principal value of largest size.", "The remaining notes are on the crystal's structure and ground state.", "The gap of a halide in r²SCAN is typically 25 to 35% too narrow, by our tests."], "values": {"sites": {"Cs": {"Vzz_1e21_V_per_m2": 0.0}, "Ge": {"Vzz_1e21_V_per_m2": 0.0}, "F": {"Vzz_1e21_V_per_m2": 12.7, "asymmetry": 0.0, "Vzz_axis": "along ⟨100⟩ (towards a neighbouring Ge)"}}}, "structure": {"cell": {"a": 8.977}, "sites": [["Cs", "8c", 0.25, 0.25, 0.25], ["Ge", "4a", 0, 0, 0], ["F", "24e", 0.2013, 0, 0]], "relaxed_in": "r²SCAN", "starting_structure": "a measured one from the Crystallography Open Database"}, "ground_state": {"method": "r²SCAN", "program": "dft", "energy_above_hull_meV_per_atom": 0, "magnetic_order": "none"}, "notes_on_the_results": {"notes": ["Among the atoms of F, Vzz lies along 3 different directions.", "By Löwdin's projections, F's p orbital along the axis of Vzz holds 1.75 electrons, and the two across it 1.92 each on average. These counts move charge from anions to cations, so they compare only between sites with like neighbours, and to about 0.03 electron. In our tests an imbalance of under 0.2 electron followed the gradient poorly."]}, "run_times": {"this_property": ["r²SCAN single point with electric field gradients (9 atoms, 6×6×6 k-mesh): 6 s on 4 vCPUs (AMD EPYC).", "r²SCAN single point (9 atoms, 6×6×6 k-mesh): 5 s on 4 vCPUs (AMD EPYC).", "Together these used 44 vCPU-seconds."]}}